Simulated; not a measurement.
{"formula": "ZrTiSbP", "space_group": "P-6m2", "property": "Mössbauer parameters", "of": {"nucleus": "121Sb"}, "method": {"name": "r²SCAN", "program": "dft", "known_error": "In our tests its isomer shifts missed 16 measured ones by 0.5 mm/s on average, and its quadrupole couplings missed 83 measured ones of various elements, three of them Sb's, by 10% in the median."}, "notes": ["The parameters are for atoms at rest. Velocities are for the γ ray of 37.13 keV. The coupling is eQVzz, for the ground level's tabulated quadrupole moment Q of −543 mb (Stone, IAEA, INDC(NDS)-0833, 2021). A site's number counts its element's sites in the structure's order.", "The isomer shift is against InSb, from the density at the nucleus by a straight line that is fitted to the measured shifts of 16 sites. In our tests that line put InSb itself at +0.47 mm/s, and not at zero. How well it ranks similar crystals hasn't been tested.", "Spin–orbit coupling is left out, which can move the gradients at and beside Sb. In our tests it moved some heavy elements' by next to nothing, and Bi's in Bi₂Se₃ by over half."], "structure": {"cell": {"a": 3.745, "c": 12.937}, "sites": [["Zr", "2g", 0, 0, 0.3455], ["Ti", "2h", "1/3", "2/3", 0.1418], ["Sb", "1a", 0, 0, 0], ["Sb", "1d", "1/3", "2/3", 0.5], ["P", "2i", "2/3", "1/3", 0.2346]], "relaxed_in": "r²SCAN", "starting_structure": "a calculated one from the Open Quantum Materials Database"}, "values": {"sites": {"Sb1": {"isomer_shift_mm_per_s": 0.9, "quadrupole_coupling_mm_per_s": 3.21, "Vzz_1e21_V_per_m2": -7.32, "asymmetry": 0, "Vzz_axis": "along c"}, "Sb2": {"isomer_shift_mm_per_s": 1.27, "quadrupole_coupling_mm_per_s": 2.5, "Vzz_1e21_V_per_m2": -5.71, "asymmetry": 0, "Vzz_axis": "along c"}}, "mean_isomer_shift_mm_per_s": 1.09}, "ground_state": {"method": "r²SCAN", "program": "dft", "energy_above_hull_meV_per_atom": 11, "magnetic_order": "none"}, "notes_on_the_results": {"notes": ["By Löwdin's projections, Sb1's valence shell holds 1.62 s and 3.74 p electrons, of which the p orbital along the axis of Vzz holds 1.30 electrons, and the two across it 1.22 each on average; Sb2's valence shell holds 1.54 s and 3.72 p electrons, of which the p orbital along the axis of Vzz holds 1.29 electrons, and the two across it 1.21 each on average. These counts move charge from anions to cations, so they compare only between sites with like neighbours, and to about 0.03 electron. In our tests an imbalance of under 0.2 electron followed the gradient poorly. In a few test crystals an s electron was worth about −19 mm/s of shift, and a p electron +1."]}, "run_times": {"this_property": ["r²SCAN single point with electric field gradients (8 atoms, 3,388 k-points): 16 s on 16 vCPUs (AMD EPYC).", "r²SCAN single point with electric field gradients (8 atoms, 1,445 k-points): 23 s on 4 vCPUs (AMD EPYC).", "r²SCAN single point (8 atoms, 676 k-points): 25 s on 4 vCPUs (AMD EPYC).", "Together these used 7.5 vCPU-minutes."]}}